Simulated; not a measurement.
{"formula": "Ca2PdIn3", "space_group": "P6_3/mmc", "property": "relaxed structure and formation energy", "method": {"name": "r²SCAN", "program": "dft", "known_error": "On alloys and other crystals with few anions or none in our tests, it missed measured formation enthalpies by 0.05 eV per atom and volumes by 1.5% on average. Its competing phases and elements may have used any of our builds. Put on one zero, their energies agreed within 0.13 meV per atom in nine of ten, but about one magnetic run in fifty ended in another state."}, "notes": ["A learned potential took the relaxation's first steps, and DFT finished it. No distortion of lower symmetry was looked for, except any that an order of spins or orbitals brings, so the crystal may be unstable against one.", "The hull is built from a list of measured and predicted phases of these elements, in the same method. Most of those were relaxed by a learned potential and then loosely by DFT, which in a few left the potential's cell as it was.", "In our tests the cohesive energies of 22 transition metals missed by 0.4 eV per atom on average, and a compound carries its elements' errors in proportion.", "The states at the Fermi level are averaged over about 0.1 eV.", "The formation energy is relative to fcc Ca, fcc Pd (ferromagnetic in r²SCAN, unlike the real metal; the moments lower that metal by about 10 meV per Pd atom) and tetragonal In.", "Our list of phases has no other structure of this formula, so none was compared."], "values": {"formation_energy_eV_per_atom": -0.624, "energy_above_hull_meV_per_atom": 59, "cohesive_energy_eV_per_atom": 3.2, "band_gap_eV": 0.0, "states_at_fermi_level_per_eV_per_atom": 0.34, "unenhanced_sommerfeld_coefficient_mJ_per_K2_per_mol_of_atoms": 0.8, "density_g_per_cm3": 6.16, "volume_Å3_per_atom": 23.86, "magnetic_order": "none", "dimensions_of_bonding": 3, "is_polar": false, "nearest_neighbours_Å": {"Pd–In": 2.87, "Ca–In": 3.33}, "neighbours": {"Ca": "9 In (3 at 3.33 and 6 at 3.48 Å), 3 Pd at 3.49 Å and 4 Ca (1 at 3.57 and 3 at 3.61 Å)", "Pd": "6 In at 2.87 Å and 6 Ca at 3.49 Å [icosahedron]", "In": "2 Pd at 2.87 Å, 4 In (2 at 2.96 and 2 at 3.02 Å) and 6 Ca (2 at 3.33 and 4 at 3.48 Å) [icosahedron]"}, "lowest_mixture_of_other_formulas": [{"formula": "CaIn2", "space_group": "P6_3/mmc", "share_of_atoms": 0.5, "formation_energy_eV_per_atom": -0.594, "structure_is_from": "the Materials Project"}, {"formula": "CaPdIn", "space_group": "Pnma", "share_of_atoms": 0.5, "formation_energy_eV_per_atom": -0.771, "structure_is_from": "the Materials Project"}], "energy_above_that_mixture_meV_per_atom": 59}, "structure": {"cell": {"a": 5.984, "c": 9.233}, "sites": [["Ca", "4f", "1/3", "2/3", 0.0569], ["Pd", "2a", 0, 0, 0], ["In", "6h", 0.8349, 0.6698, 0.25]], "relaxed_in": "r²SCAN", "before_relaxation": {"source": "a calculated one from the Alexandria database", "space_group": "P6_3/mmc", "cell": {"a": 6.037, "c": 9.297}, "sites": [["Ca", "4f", "1/3", "2/3", 0.0569], ["Pd", "2a", 0, 0, 0], ["In", "6h", 0.835, 0.67, 0.25]]}}, "notes_on_the_results": {"notes": ["No moments survive from a start with parallel spins."]}, "run_times": {"relaxation_and_ground_state": ["The learned potential PET-MAD, first guess at the structure, which DFT may not use (12 atoms): 14 s on 4 vCPUs (AMD EPYC).", "r²SCAN single point, 4 runs (12 atoms): from 11 s (144 k-points, light settings) to 25 s (486 k-points) on 4 vCPUs (AMD EPYC), summing to 73 s.", "r²SCAN relaxation, 2 runs (12 atoms): 16 s (486 k-points, 4 steps) and 32 s (196 k-points, 5 steps) on 16 vCPUs.", "r²SCAN single point with band energies (12 atoms, 245 k-points, bands at 88 k-points): 18 s on 16 vCPUs (AMD EPYC).", "Together these used 23 vCPU-minutes."]}}